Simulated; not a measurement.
{"formula": "Na2La(CO3)(PO4)", "space_group": "P2_1/m", "property": "Bader charges", "method": {"name": "r²SCAN, with Bader's analysis of the density", "program": "our DFT code", "known_error": "In our tests on over 100 crystals, our DFT code's and VASP's mean charges of an element differed by 0.01 e in the median, and by about 0.3 e at most, in perchlorates, where our DFT code's match a calculation with all the electrons."}, "notes": ["Sites are numbered by element in the order of the structure's list, and are given only where an element's atoms differ by 0.05 e or more.", "A Bader charge is not an oxidation state: in a salt it's usually smaller, and in an alloy it also counts how the atoms share the space.", "Our own script averages the atoms' charges, and gives any maximum of the density on a bond between two like atoms of a non-metal or metalloid to those atoms.", "The remaining notes are on the crystal's structure and ground state.", "The gap in r²SCAN is typically 20 to 30% too narrow, by our tests."], "values": {"mean_charges_e": {"Na": 0.91, "La": 2.24, "C": 2.35, "P": 3.85, "O": -1.46}, "charges_of_unlike_sites_e": {"O1": -1.33, "O2": -1.35, "O3": -1.58, "O4": -1.31, "O5": -1.56, "O6": -1.56}, "mean_basin_volumes_Å3": {"Na": 9.2, "La": 18.6, "C": 3.5, "P": 2.9, "O": 17.1}}, "structure": {"cell": {"a": 5.199, "b": 7.08, "c": 9.427, "beta": 88.92}, "sites": [["Na", "4f", 0.2612, 0.0081, 0.1928], ["La", "2e", 0.2098, 0.25, 0.5909], ["C", "2e", 0.2277, 0.25, 0.8998], ["P", "2e", 0.7252, 0.25, 0.3983], ["O", "2e", 0.0088, 0.25, 0.8358], ["O", "2e", 0.246, 0.25, 0.0322], ["O", "2e", 0.4491, 0.25, 0.3448], ["O", "2e", 0.4318, 0.25, 0.8157], ["O", "2e", 0.7025, 0.25, 0.5641], ["O", "4f", 0.1167, 0.5751, 0.645]], "relaxed_in": "r²SCAN", "starting_structure": "a calculated one from the Materials Project"}, "ground_state": {"method": "r²SCAN", "program": "our DFT code", "energy_above_hull_meV_per_atom": 57, "magnetic_order": "none"}, "notes_on_the_results": {"notes": ["The basins leave out 6% of the cell, where the density is under 0.001 electrons per bohr³."]}, "run_times": {"this_property": ["Our DFT code, r²SCAN single point with Bader charges (24 atoms, 120 k-points): 20 s on 16 vCPUs (Intel Xeon)."]}}